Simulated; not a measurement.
{"formula": "La2Co3", "space_group": "Immm", "property": "altermagnetism and spin splitting", "method": {"name": "r²SCAN", "program": "dft", "known_error": "Its classing of a given order agreed with a second analysis for all 137 antiferromagnets in our tests, so it is as sure as the calculated order and structure."}, "notes": ["These values belong to the calculated collinear order, which may well not be the real one, and another order would have others.", "The remaining notes are on the crystal's structure and ground state.", "r²SCAN puts the magnetic metals Cr, Fe and Co too low in energy beside many of their compounds, so one that has been made can seem unstable, most of all where that element is among its competing phases.", "r²SCAN can give a metal moments that are too large, or that the real one lacks, and can choose the wrong order."], "values": {"is_altermagnet": false, "largest_spin_moment_within_a_sphere_μB": 1.73}, "measured": ["Measured on La2Co3 (Cmce): ordered moment 0.35 μB (powder, for Co, neutron diffraction)."], "structure": {"cell": {"a": 4.333, "b": 4.781, "c": 9.59}, "sites": [["La", "4i", 0, 0, 0.3152], ["Co", "2b", 0, 0.5, 0.5], ["Co", "4g", 0, 0.2514, 0]], "relaxed_in": "r²SCAN", "starting_structure": "a calculated one from the Alexandria database"}, "ground_state": {"method": "r²SCAN", "program": "dft", "energy_above_hull_meV_per_atom": 38, "magnetic_order": "antiferromagnetic"}, "notes_on_the_results": {"notes": ["In the calculated order, spins are parallel out to 4.78 Å, and opposed in all of the Co1–Co2 pairs at 4.94 Å and in none of the Co2–Co2 pairs at 4.95 Å. An element's sites are numbered as they come in the structure. The real crystal's pattern can be another.", "It isn't an altermagnet, since a translation takes one spin's atoms to the other's, which makes the two spins' bands the same at every k-point. None of the orders that were searched is one."]}}